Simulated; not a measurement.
{"material": "amorphous SiO₂/largely crystalline HfO₂ with an oxide layer of 50% Tb and 50% Tm", "family": "dipole layers between amorphous silica and largely crystalline hafnia", "design": {"dopant": "Tb", "codopant": "Tm", "share": 50}, "added_cations_1e14_per_cm2": {"Tb": 3.63, "Tm": 3.63}, "method": "Learned potentials made this structure. NEP89 quenched the two films, and PET-MAD relaxed them, and then, with every mass set to 25 u, melted the middle of the stack at 5000 K, held it at 3200 K for 4.5 ps, cooled it to 1400 K in 9 ps and then to 100 K, and relaxed it. r²SCAN in our DFT code at 500 eV (PAW, Γ point, dipole correction) then relaxed it for up to 12 steps, towards 0.12 eV/Å. Atoms tagged 0 stayed where the potentials put them, and those tagged 2 moved as one body. The undoped stacks' and crystalline oxides' values were calculated beforehand in our DFT code, with the same PAW files. A threshold shift is the vacuum step of a blank, which is the same stack with a layer of HfO₂, less this stack's. The learned potential is poor for open 4f shells, so it melted Y in place of Tb, and only the DFT relaxation tells the two apart. There Tb is trivalent, with its 4f electrons held in the core, so their levels are left out of the gap. The learned potential is poor for open 4f shells, so it melted Lu in place of Tm, and only the DFT relaxation tells the two apart. There Tm is trivalent, with its 4f electrons held in the core, so their levels are left out of the gap.", "check_against_measurements": "This method missed its check: for six elements, differences between mean shifts were 0.32 V off, where 0.25 was allowed and predicting no change gives 0.44. That supports a large change's direction, and not its size. The other quantities are unchecked. No measured shift was compared for Tb. No measured shift was compared for Tm.", "limits": "There is no silicon channel, gate metal or fixed charge, and the layer was put at the interface by hand. The potentials have no explicit long-range electrostatics. PET-MAD's energies favour large dipoles more than r²SCAN's do, so it probably exaggerates differences between layers. The slab's free faces can set its gap. The melt's height is fixed by an assumed volume for each oxide, which the added thickness mostly repeats.", "note": "This is one small glass. Its step scatters from glass to glass by 0.6 to 1.2 V, depending on the layer, so only the mean of many is a prediction. A state's shares are as our DFT code divides it among the atoms, and another division would give other shares.", "caution": "Some of these results are doubtful; see the notes after them.", "zero_of_the_shifts": "The blank only adds HfO₂ to HfO₂, which should shift nothing, yet its vacuum step lies 0.26 ± 0.05 V from that of the stack with no layer, for an unknown cause. So the zero of these shifts is unsure by about that much, and those from the blank were mostly more negative than the measured ones.", "threshold_shift_of_all_cells_V": {"mean": -0.295, "standard_error": 0.077, "cells": 128, "mean_from_the_stack_with_no_layer": -0.03}, "r2SCAN": {"vacuum_step_hafnia_less_silica_eV": -2.318, "slab_gap_eV": 3.634, "highest_filled_state_shares": {"O": 0.94, "Si": 0.04, "Hf": 0.0, "Tb": 0.01, "Tm": 0.0}, "lowest_empty_state_shares": {"O": 0.4, "Si": 0.0, "Hf": 0.6, "Tb": 0.0, "Tm": 0.0}, "threshold_shift_V": 1.584, "largest_force_left_eV_per_angstrom": 1.076, "dopants": {"Tb": {"effective_coordination_number": 5.82, "oxygen_bond_angstrom": 2.275, "share_of_its_oxygens_on_Si": 0.44, "share_of_its_oxygens_on_Hf": 0.56}, "Tm": {"effective_coordination_number": 4.82, "oxygen_bond_angstrom": 2.187, "share_of_its_oxygens_on_Si": 0.65, "share_of_its_oxygens_on_Hf": 0.29}}, "Si_O_Si_bridges": 40, "oxygens_on_one_Si": 16, "O_O_bonds": 0}, "structure_from_the_learned_potentials": {"cell_angstrom": [10.5, 10.5, 29.0], "elements": "O O Si O O O O O O O Si O O O Si Si O O Si Si O O Si Si O O Si O Si Si O Si Si Si Si Si O Si Si O Si O Si O O O O O Si O O O O O O Si O O O O O O O Si O O Si O O O O O O Hf Hf Hf O O O Hf O O O O O Hf O O O Hf Hf Hf O O O Hf O O O O O Hf O O O O O O O Hf O O O O Hf O Hf O O Hf Hf O O O Hf O O O O O Hf O Hf Hf Hf Hf O Hf O O O Hf O Hf O O O Tb Tm Tb Tm O O Tb O Tm O O O O O Tm O Tb", "tags": "10100010110100101111011010000011100011111111101011110000100000100001011122112221211122111112122221211212212122121111121221112222222111121112222111111111111111111111", "positions_angstrom": [[9.037, 8.798, 9.998], [10.096, 2.97, 6.011], [1.751, 1.291, 14.137], [10.276, 7.886, 8.134], [8.275, 9.634, 7.491], [0.673, 5.413, 7.253], [7.828, 3.442, 10.225], [6.567, 9.819, 5.346], [1.253, 6.187, 9.643], [6.135, 4.873, 13.369], [7.968, 6.648, 6.36], [8.467, 6.106, 13.27], [10.433, 0.871, 7.556], [6.603, 4.826, 8.352], [10.459, 9.267, 10.704], [10.237, 1.318, 6.001], [9.71, 1.862, 10.693], [5.04, 8.616, 14.734], [7.039, 6.014, 12.533], [1.408, 4.912, 10.662], [8.426, 7.992, 5.504], [10.405, 4.293, 10.762], [3.973, 7.364, 15.031], [3.906, 7.888, 7.91], [0.715, 1.644, 12.898], [9.047, 0.356, 5.376], [1.273, 0.52, 8.386], [5.052, 3.951, 6.53], [8.095, 9.594, 5.878], [8.754, 8.41, 8.443], [3.052, 7.315, 13.762], [9.853, 1.219, 12.18], [3.172, 2.47, 9.695], [2.573, 0.771, 5.847], [4.541, 2.48, 6.981], [5.128, 10.182, 6.011], [1.538, 2.507, 15.214], [9.398, 3.314, 9.991], [7.406, 0.779, 14.049], [9.861, 10.134, 11.912], [5.739, 8.843, 13.207], [4.753, 9.544, 12.218], [5.659, 4.759, 14.953], [2.602, 3.909, 10.186], [1.745, 4.862, 17.67], [2.347, 10.496, 7.282], [1.748, 5.339, 12.154], [4.578, 6.407, 7.761], [6.559, 4.439, 10.012], [7.55, 0.68, 15.695], [1.128, 8.412, 11.433], [6.242, 7.408, 12.75], [7.896, 7.128, 7.929], [5.435, 1.147, 6.693], [3.135, 2.264, 6.185], [9.962, 4.317, 6.973], [3.577, 1.414, 10.852], [4.354, 2.448, 8.588], [2.32, 7.533, 7.671], [6.473, 6.124, 6.003], [8.878, 5.3, 6.25], [1.109, 0.936, 5.166], [3.95, 8.615, 9.355], [0.96, 6.769, 8.146], [9.624, 3.639, 8.42], [4.681, 8.892, 6.896], [5.628, 5.337, 7.154], [1.821, 1.888, 8.985], [3.78, 10.468, 5.087], [7.004, 5.743, 10.938], [5.006, 6.174, 15.398], [0.993, 10.043, 9.646], [5.751, 5.786, 21.902], [7.006, 2.284, 23.484], [0.778, 3.356, 16.727], [6.078, 2.36, 19.791], [8.474, 5.788, 22.089], [5.752, 2.284, 21.902], [5.714, 0.535, 23.858], [3.55, 7.603, 18.418], [5.712, 7.54, 23.858], [1.9, 0.549, 19.976], [1.929, 4.027, 20.097], [0.27, 7.245, 14.98], [0.459, 4.036, 23.85], [9.59, 7.536, 22.377], [4.719, 0.443, 16.728], [7.559, 9.48, 18.292], [7.341, 2.111, 18.045], [3.525, 0.64, 18.322], [8.662, 0.64, 18.614], [7.008, 9.282, 23.484], [7.224, 0.629, 20.102], [3.226, 2.287, 22.098], [5.754, 9.281, 21.9], [9.588, 4.036, 22.376], [0.46, 0.535, 23.851], [7.173, 7.597, 20.074], [8.476, 9.285, 22.09], [7.082, 4.07, 19.866], [4.593, 7.583, 20.264], [4.338, 7.539, 22.388], [10.144, 9.385, 18.099], [8.155, 7.534, 23.907], [2.9, 4.036, 23.91], [7.202, 6.024, 18.192], [5.712, 4.038, 23.859], [9.908, 7.589, 20.207], [8.153, 4.036, 23.902], [1.751, 9.285, 23.484], [9.887, 4.005, 20.162], [0.458, 7.536, 23.851], [2.221, 2.272, 18.105], [10.097, 2.231, 18.081], [5.981, 5.827, 19.79], [4.614, 4.034, 20.306], [0.809, 2.27, 19.835], [0.502, 5.78, 21.894], [8.155, 7.768, 16.414], [1.752, 5.784, 23.482], [7.007, 5.786, 23.483], [1.857, 7.366, 19.524], [4.651, 0.505, 20.025], [5.098, 8.852, 18.141], [9.589, 0.537, 22.378], [3.224, 9.288, 22.098], [2.9, 0.537, 23.913], [3.224, 5.788, 22.096], [0.499, 2.284, 21.896], [8.155, 0.535, 23.905], [4.34, 0.537, 22.389], [9.884, 0.568, 20.208], [8.536, 7.546, 18.475], [0.866, 9.274, 19.734], [6.116, 9.309, 19.856], [4.34, 4.038, 22.387], [9.822, 5.999, 18.178], [3.352, 4.026, 18.674], [4.406, 5.756, 18.357], [0.501, 9.281, 21.896], [8.472, 2.285, 22.09], [1.753, 2.286, 23.482], [2.898, 7.536, 23.911], [0.564, 5.685, 19.724], [1.339, 10.4, 14.898], [6.129, 1.726, 13.879], [3.092, 7.655, 16.371], [8.32, 4.162, 17.964], [1.179, 7.046, 13.05], [1.063, 8.843, 16.226], [9.011, 6.171, 15.283], [7.054, 9.714, 13.682], [3.216, 1.336, 13.546], [6.48, 9.292, 16.324], [4.751, 2.582, 18.201], [5.821, 2.168, 16.138], [9.67, 4.274, 16.114], [8.624, 1.421, 13.224], [5.319, 3.741, 10.75], [4.571, 3.569, 14.954], [6.843, 4.282, 15.973], [3.224, 9.729, 10.895], [2.367, 9.428, 18.121], [4.606, 2.711, 12.636]]}, "structure_after_r2SCAN": {"cell_angstrom": [10.5, 10.5, 29.0], "elements": "O O Si O O O O O O O Si O O O Si Si O O Si Si O O Si Si O O Si O Si Si O Si Si Si Si Si O Si Si O Si O Si O O O O O Si O O O O O O Si O O O O O O O Si O O Si O O O O O O Hf Hf Hf O O O Hf O O O O O Hf O O O Hf Hf Hf O O O Hf O O O O O Hf O O O O O O O Hf O O O O Hf O Hf O O Hf Hf O O O Hf O O O O O Hf O Hf Hf Hf Hf O Hf O O O Hf O Hf O O O Tb Tm Tb Tm O O Tb O Tm O O O O O Tm O Tb", "tags": "10100010110100101111011010000011100011111111101011110000100000100001011122112221211122111112122221211212212122121111121221112222222111121112222111111111111111111111", "positions_angstrom": [[8.978, 8.89, 9.978], [10.096, 2.97, 6.011], [1.77, 1.854, 13.87], [10.276, 7.886, 8.134], [8.275, 9.634, 7.491], [0.673, 5.413, 7.253], [7.948, 3.75, 10.362], [6.567, 9.819, 5.346], [1.3, 6.143, 9.617], [6.876, 5.893, 13.343], [7.968, 6.648, 6.36], [9.171, 6.786, 12.66], [10.433, 0.871, 7.556], [6.603, 4.826, 8.352], [10.398, 9.357, 10.656], [10.237, 1.318, 6.001], [9.635, 1.875, 10.52], [5.194, 9.018, 14.154], [7.632, 6.72, 12.107], [1.536, 4.927, 10.676], [8.426, 7.992, 5.504], [10.561, 4.238, 10.789], [3.823, 8.081, 14.342], [3.906, 7.888, 7.91], [1.02, 1.852, 12.414], [9.047, 0.356, 5.376], [1.273, 0.52, 8.386], [5.052, 3.951, 6.53], [8.095, 9.594, 5.878], [8.754, 8.41, 8.443], [2.82, 8.279, 13.096], [10.048, 1.381, 12.001], [3.102, 2.433, 9.623], [2.573, 0.771, 5.847], [4.541, 2.48, 6.981], [5.128, 10.182, 6.011], [1.394, 3.27, 14.596], [9.452, 3.402, 9.986], [7.695, 1.404, 13.942], [9.934, 10.268, 11.908], [6.13, 9.426, 12.795], [5.192, 10.094, 11.753], [5.663, 5.482, 14.454], [2.727, 3.887, 10.25], [1.591, 5.587, 17.008], [2.347, 10.496, 7.282], [1.902, 5.443, 12.136], [4.578, 6.407, 7.761], [6.714, 4.747, 10.006], [7.708, 1.389, 15.599], [1.0, 8.374, 11.218], [7.008, 8.206, 12.271], [7.896, 7.128, 7.929], [5.435, 1.147, 6.693], [3.135, 2.264, 6.185], [9.962, 4.317, 6.973], [3.474, 1.394, 10.794], [4.354, 2.448, 8.588], [2.32, 7.533, 7.671], [6.473, 6.124, 6.003], [8.878, 5.3, 6.25], [1.109, 0.936, 5.166], [3.932, 8.556, 9.391], [0.96, 6.769, 8.146], [9.624, 3.639, 8.42], [4.681, 8.892, 6.896], [5.628, 5.337, 7.154], [1.756, 1.968, 8.886], [3.78, 10.468, 5.087], [7.286, 6.181, 10.635], [4.526, 6.654, 14.629], [0.982, 10.122, 9.667], [5.546, 6.602, 21.368], [6.801, 3.1, 22.949], [0.612, 4.069, 16.142], [5.87, 3.158, 19.271], [8.27, 6.605, 21.554], [5.547, 3.101, 21.367], [5.509, 1.352, 23.324], [3.394, 8.377, 17.848], [5.508, 8.357, 23.324], [1.72, 1.341, 19.451], [1.717, 4.828, 19.511], [0.206, 7.673, 14.76], [0.254, 4.853, 23.316], [9.386, 8.353, 21.842], [4.7, 1.182, 16.31], [7.412, 10.22, 17.847], [7.17, 2.962, 17.602], [3.362, 1.427, 17.762], [8.46, 1.434, 18.026], [6.803, 10.099, 22.949], [7.025, 1.43, 19.561], [3.022, 3.104, 21.564], [5.55, 10.098, 21.366], [9.384, 4.853, 21.841], [0.255, 1.352, 23.316], [6.977, 8.397, 19.623], [8.271, 10.102, 21.556], [6.852, 4.872, 19.438], [4.368, 8.384, 19.734], [4.134, 8.356, 21.854], [9.987, 10.122, 17.618], [7.951, 8.351, 23.372], [2.696, 4.853, 23.376], [7.068, 6.817, 17.763], [5.508, 4.855, 23.324], [9.743, 8.384, 19.711], [7.949, 4.853, 23.368], [1.546, 10.102, 22.949], [9.669, 4.82, 19.621], [0.254, 8.353, 23.316], [2.038, 3.028, 17.548], [9.936, 2.994, 17.554], [5.773, 6.634, 19.275], [4.377, 4.837, 19.769], [0.621, 3.034, 19.293], [0.297, 6.597, 21.36], [8.042, 8.502, 15.957], [1.548, 6.601, 22.948], [6.803, 6.603, 22.949], [1.674, 8.131, 18.939], [4.448, 1.299, 19.486], [4.976, 9.548, 17.623], [9.384, 1.354, 21.843], [3.019, 10.105, 21.563], [2.695, 1.354, 23.378], [3.02, 6.604, 21.562], [0.294, 3.101, 21.362], [7.95, 1.352, 23.371], [4.135, 1.354, 21.855], [9.681, 1.374, 19.656], [8.373, 8.336, 18.025], [0.705, 10.064, 19.221], [5.94, 10.103, 19.343], [4.136, 4.855, 21.852], [9.694, 6.803, 17.66], [3.161, 4.818, 18.097], [4.23, 6.542, 17.804], [0.296, 10.098, 21.361], [8.267, 3.102, 21.555], [1.548, 3.102, 22.948], [2.694, 8.353, 23.377], [0.402, 6.49, 19.218], [1.089, 11.179, 14.754], [6.438, 2.32, 13.595], [3.052, 8.497, 15.738], [8.24, 4.951, 17.639], [0.863, 7.082, 12.792], [0.844, 9.447, 15.817], [8.814, 6.81, 14.872], [7.225, 10.358, 13.634], [3.33, 1.701, 13.664], [6.35, 10.013, 15.878], [4.561, 3.375, 17.655], [5.807, 2.937, 15.713], [9.427, 4.901, 15.62], [9.034, 1.832, 13.194], [5.461, 4.231, 10.842], [4.764, 4.16, 14.14], [6.551, 5.081, 15.79], [3.276, 9.604, 11.027], [2.235, 10.188, 17.623], [4.648, 2.807, 12.315]]}, "notes_on_the_results": {"known_limit": "Where our DFT code holds a lanthanide's 4f shell in the core, it uses pslibrary's PAW files with an added f projector. That projector was set by agreement with VASP, so a repeat in VASP isn't wholly independent. "}, "run_times": ["melt and quench of 2 cells with the learned potential PET-MAD, 64 runs (164 atoms): 1,967 to 5,433 s each on 4 vCPUs (AMD EPYC, Intel Xeon).", "r²SCAN relaxation in our DFT code, 128 runs (164 atoms): 155 to 978 s each on 16 vCPUs (AMD EPYC, Intel Xeon).", "HSE06 single point in our DFT code, 4 runs (164 atoms): 608 to 1,750 s each on 16 vCPUs (AMD EPYC, Intel Xeon)."]}